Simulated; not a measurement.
{"kind": "a ferroelectric domain wall's energy and its barrier to moving", "material": "AgI", "phase": "wurtzite (P6₃mc), whose non-polar parent has flat hexagonal layers. That phase is assumed, and needn't be the stable one, nor switch in practice", "condition": "a bulk crystal strained across its polar axis, by +3% in both directions, with c relaxed, as in a film", "wall": "180° wall on (10-10), the zigzag inversion boundary IDB*", "method": "Plane-wave PAW DFT at 0 K, with no applied field and no zero-point energy, in our DFT code, whose builds are named with the runs below. The main method is r²SCAN+rVV10, on whose forces the structures were relaxed. The periodic cell has 36 sites and two walls, and is 37 Å long. Its first two vectors are the single domain's, and its third was free, under that domain's own stress, so that the energies are enthalpies. The two domains were joined at a plane and relaxed, from 3 starts. The learned potential PET-MAD then relaxed 15 shaken or shifted copies of one wall, and DFT tried 2 of the other forms that it found. In these soft halides the lower structures that such a search finds are mostly no single flat wall, as further rows reverse or cations leave their columns, though some are another form of one. So the wall was kept as the plain join relaxed, in every method. The step is a climbing elastic band of 9 images, on which one wall moves by 4.11 Å to its next like place, everywhere at once. PET-MAD relaxed 4 starting paths, and DFT 1 of them, with steps that the potential proposed. All that was done again in r²SCAN and PBEsol, each from its own relaxed crystal. The values in LDA and HSE06 are single points on the main method's structures, stretched to each one's own lattice, which tend to agree better than separate relaxations would. Our DFT code's energies are on a 3×4×1 k-mesh through Γ, where the relaxations had it shifted, at a cutoff of 420 eV (330 in HSE06). Its search for lower electronic states was on for each of those points, which were closed shells, without spin. A real wall moves far more easily, by small nuclei and with the help of heat.", "numerical_checks": "In a few early wurtzites and PbTiO₃, VASP's wall energies and barriers on the same structures lay within 3% of these. In 19 walls a search three times as wide changed no energy by over 0.1%, and lowered no barrier by over 3.4 mJ/m² (7%). In short cells of 17 wurtzites and PbTiO₃ the RPA's wall energies lay 3 to 14% over r²SCAN's, and its barriers within 9%. In AgI, CuI and CuBr its energies were 25 to 290% higher, and its barriers up to 41%. In nine fluorites its energies lay within 3%, but for the Pbca wall's, which were about 10 mJ/m² (35 to 71%) lower, and its barriers were up to 54% higher. In longer cells GaN's values moved by under 1%, and the energy and barrier of PbTiO₃'s 90° wall by 1.5 and 11%.", "series": ["The 180° wall on (10-10), the zigzag inversion boundary IDB*, in bulk AgI that is strained across its polar axis, changing the biaxial strain"], "lab_check": "No measured barrier or binding energy was found, nor any directly measured wall energy, so those are unchecked. The main method met five of six marks on walls' structure and gap, which were set beforehand. At GaN's (10-10) wall one domain's Ga layers lie 7.5 pm along c from the other's N layers, against a measured 8 ± 1 (7% less), and the wall expands by 4.7 pm, against 0 ± 4, which is the miss (1.7% of the planes' spacing; Labat et al., doi:10.1021/acsnano.5b03857). That plane is lower than (11-20), as is seen. The gap there is unchanged within 0.4%, where luminescence suggests a fall of 0.55% (arXiv:1607.04036). That met its mark only barely, so small changes of a gap shouldn't be trusted. In GaN with 31% Sc, the steps between facing columns are 2% larger for the metals, and 15% smaller for N, than those imaged in a film that its authors modelled at that share (arXiv:2312.08645).", "doubts": ["Some of these results are doubtful; see the notes after them."], "wall_energy_mJ_per_m2": {"r²SCAN+rVV10": 18.7, "r²SCAN": 25.8, "PBEsol": 33.2, "LDA": 29.6, "HSE06": 56.7}, "lower_structures_that_aren't_counted": "The search, or a dip in a band, lowered the cell by 15 mJ/m² in r²SCAN+rVV10, so the plain join is only metastable there.", "barrier_to_one_step_mJ_per_m2": {"r²SCAN+rVV10": 41.8, "r²SCAN": 37.2, "PBEsol": 49.8, "LDA": 73.8, "HSE06": 55.0}, "frame": "The wall lies in the xy plane, with the domain A above it and B below, and a step moves it upwards, so that B grows. From the non-polar parent, A's cations are shifted against its anions towards +x, and B's towards −x, and at a 90° wall both towards +z as well. A row is a line of atoms along x.", "in_r²SCAN+rVV10": {"single_domain": {"lattice_Å": {"a": 4.741, "c": 7.237}, "tensile_stress_GPa": {"a": 0.9, "c": 0.0}, "change_of_polarisation_as_the_wall_passes_by_Berry_phases_µC_per_cm2": 37.3}, "expansion_across_the_wall_pm": -11, "offset_of_A's_cation_lattice_from_B's_along_x_and_y_pm": [189, 0], "rows_across_the_wall": {"columns": "element, height above the wall (Å), shift along x (Å) from the middle of its three anions in the basal plane and the two along c", "rows": ["Ag -6.8 -0.760", "Ag -5.5 -0.752", "Ag -2.7 -0.728", "Ag -1.4 -0.871", "Ag 1.4 0.870", "Ag 2.7 0.729", "Ag 5.5 0.750", "Ag 6.8 0.762"]}, "bonds_and_charges": {"about": "An ion's neighbours are the counter-ions within 1.27 times the mean of its three shortest bonds.", "in_a_domain": {"Ag": {"ions_by_number_of_neighbours": {"4": 2}, "shortest_mean_longest_bond_Å": [2.837, 2.845, 2.864], "least_and_most_Bader_charge": [0.35, 0.35]}, "I": {"least_and_most_Bader_charge": [-0.35, -0.35]}}, "within_2.9_Å_of_the_wall": {"Ag": {"ions_by_number_of_neighbours": {"4": 4}, "shortest_mean_longest_bond_Å": [2.828, 2.852, 2.879], "least_and_most_Bader_charge": [0.34, 0.35]}, "I": {"least_and_most_Bader_charge": [-0.35, -0.34]}}, "the_same_at_the_top_of_the_step": {"Ag": {"ions_by_number_of_neighbours": {"3": 1, "4": 2}, "shortest_mean_longest_bond_Å": [2.776, 2.848, 2.921], "least_and_most_Bader_charge": [0.34, 0.36]}, "I": {"least_and_most_Bader_charge": [-0.39, -0.31]}}}, "step": {"wall's_area_in_the_cell_Å2": 34.3, "images'_energies_meV": [0, 11, 57, 89, 39, -8, 38, 89, 58, 11, 0], "share_of_the_step's_dipole_by_formal_charges": [0.0, 0.02, 0.13, 0.27, 0.46, 0.5, 0.54, 0.73, 0.87, 0.98, 1.0], "furthest_move": "Ag, by 1.78 Å", "order": "The cell's 2 moving rows go one after another."}}, "in_r²SCAN": {"lattice_Å": {"a": 4.79, "c": 7.323}, "tensile_stress_GPa": {"a": 1.0, "c": 0.0}, "change_of_polarisation_as_the_wall_passes_by_Berry_phases_µC_per_cm2": 37.0}, "in_PBEsol": {"lattice_Å": {"a": 4.698, "c": 7.194}, "tensile_stress_GPa": {"a": 1.3, "c": 0.0}, "change_of_polarisation_as_the_wall_passes_by_Berry_phases_µC_per_cm2": 39.2}, "band_edges": {"about": "On the k-mesh, with the potentials lined up in the middles of the domains.", "r²SCAN+rVV10": {"gap_of_a_single_domain_eV": 1.823, "gap_of_the_cell_with_walls_eV": 1.772, "shifts_of_its_valence_and_conduction_edges_eV": [0.01, -0.04]}, "HSE06": {"gap_of_a_single_domain_eV": 2.56, "gap_of_the_cell_with_walls_eV": 2.489, "shifts_of_its_valence_and_conduction_edges_eV": [0.01, -0.06]}}, "structure_in_r²SCAN+rVV10": {"about": "The atoms within 5.5 Å of the plane where the domains were joined, in Å.", "cell": [[7.237, 0.0, 0.0], [0.0, 4.741, 0.0], [0.0, 2.373, 36.717]], "atoms": ["Ag 2.619 0.000 -5.377", "I -0.245 0.000 -5.460", "Ag -0.986 0.000 -2.731", "I 3.378 0.000 -2.647", "Ag 2.569 2.370 -1.268", "I -0.281 2.371 -1.353", "Ag 0.920 2.372 1.263", "I 3.771 2.371 1.347", "Ag 4.477 4.742 2.724", "I 0.113 4.742 2.644", "Ag 0.868 4.743 5.376", "I 3.734 4.743 5.452"]}, "notes_on_the_results": {"doubts": ["The functionals' separate relaxations may have ended in unlike forms of the wall, so part of their spread may come from the search.", "The values are those of the plain join, though the search found a lower structure in at least one functional.", "A barrier is its band's top over that join, and the images can step over a well. "]}, "run_times": ["r²SCAN+rVV10 relaxation of the unit cell in our DFT code, with starts or steps proposed by the learned potential PET-MAD, and its Berry phases, 2 runs (4 atoms): 38 to 77 s each on 8 vCPUs (AMD EPYC, Intel Xeon).", "r²SCAN+rVV10 relaxations and elastic bands of a clean wall in our DFT code, with starts or steps proposed by the learned potential PET-MAD, 2 runs (36 atoms): 659 to 1,446 s each on 16 vCPUs (AMD EPYC).", "r²SCAN+rVV10 single points in our DFT code, with a search for lower electronic states (36 atoms): 194 s on 16 vCPUs (Intel Xeon 6975P-C).", "LDA relaxation of the unit cell in our DFT code, with starts or steps proposed by the learned potential PET-MAD, and its Berry phases, 2 runs (4 atoms): 58 to 200 s each on 8 vCPUs (Intel Xeon).", "LDA single points in our DFT code, with a search for lower electronic states (36 atoms): 44 s on 16 vCPUs (Intel Xeon 6975P-C).", "HSE06 relaxation of the unit cell in our DFT code, with starts or steps proposed by the learned potential PET-MAD, 2 runs (4 atoms): 80 to 90 s each on 8 vCPUs (Intel Xeon).", "HSE06 single points in our DFT code, with a search for lower electronic states (36 atoms): 38 s on one H100.", "r²SCAN relaxation of the unit cell in our DFT code, with starts or steps proposed by the learned potential PET-MAD, and its Berry phases, 2 runs (4 atoms): 41 to 77 s each on 8 vCPUs (AMD EPYC, Intel Xeon).", "r²SCAN relaxations and elastic bands of a clean wall in our DFT code, with starts or steps proposed by the learned potential PET-MAD (36 atoms): 462 s on 16 vCPUs (AMD EPYC).", "r²SCAN single points in our DFT code, with a search for lower electronic states (36 atoms): 96 s on 16 vCPUs (AMD EPYC).", "PBEsol relaxation of the unit cell in our DFT code, with starts or steps proposed by the learned potential PET-MAD, and its Berry phases, 2 runs (4 atoms): 32 to 54 s each on 8 vCPUs (AMD EPYC).", "PBEsol relaxations and elastic bands of a clean wall in our DFT code, with starts or steps proposed by the learned potential PET-MAD (36 atoms): 550 s on 16 vCPUs (AMD EPYC).", "PBEsol single points in our DFT code, with a search for lower electronic states (36 atoms): 51 s on 16 vCPUs (AMD EPYC)."]}